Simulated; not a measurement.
{"step": "Al(EtCp)I* → AlI* + (EtCp)*", "abbreviations": {"EtCp": "ethylcyclopentadienyl, C7H9"}, "face": "NiAl(110)", "about": "Part of a network of reactions for the thermal atomic layer deposition of NiAl on itself. The slab was cut from the crystal at rev-vdW-DF2's lattice (a = 2.881 Å), and is 6.2 Å thick, with its lowest 50% of atoms held and Al and Ni outermost. In rev-vdW-DF2 it had the lowest surface energy of 8 endings of 5 low-index faces that aren't polar, each in its smallest cell, at chemical potentials midway between those of the film's equilibria with its two neighbouring solids. In rev-vdW-DF2's tests of this slab with Cl, CO and an adatom, a finer k-mesh than the energies' moved an energy of adsorption by up to 0.02 eV (1.2%), a wider cell (where the site was the same) by 0.01 eV (1.1%), and more held layers by 0.04 eV (2.9%), where the percentages are of those energies' mean size.", "method": "Plane-wave PAW DFT in our DFT code. rev-vdW-DF2 made the structures and vibrations, from starts that learned potentials proposed, and r²SCAN+rVV10, optB88-vdW and RPBE are single points on those structures. optB88-vdW is close kin to rev-vdW-DF2, so their agreement shows little, and RPBE has no dispersion, so it binds large fragments too weakly. A star marks what is adsorbed. Each fragment is alone in its cell on a clean face, where a film that grows is crowded and rough. Energies are electronic, with no zero-point energy unless they say so. The slab is Al32Ni32, with its lowest 32 atoms held, in a cell of 0.94 nm² by 25 Å, with a dipole correction. Its k-mesh is 2×2 shifted for structures and 3×3 for energies, which are extrapolated from a Gaussian smearing of 0.2 eV. Each energy had a search for lower electronic states. rev-vdW-DF2's also tested for a magnet, and the other methods have spin only where it found one. Wavenumbers are with the slab held still, so by the reduced mass the stretch of a bond to one of its atoms is too low, by up to about half where that atom is much the lighter. Reactants and products are each at their lowest found, and apart, from runs that aren't among those timed here. Atoms count as bonded within 1.22 times the sum of their covalent radii plus 0.1 Å, and hollows of different stacking aren't told apart.", "search": "The learned potential PET-MAD began 32 scans, and refined the lowest, which it also tried at 24 other places. Another learned potential climbed from 32 copies of the lowest tops. DFT tried 3 of the lowest paths, and a lower one may exist. Moves between sites and conformers are taken to be faster than the step. One calculator jumped between all these structures, which is the likely cause of any warning on its trajectory's energy.", "known_errors": ["Against 15 barriers of small molecules on Ru, Rh, Ir and NiAl, derived from measurements (three are those of functionals that match molecular beams, one of them RPBE), the mean absolute error was 0.41 eV (46% of the mean size) in rev-vdW-DF2, 0.50 (55%) in r²SCAN+rVV10, 0.35 (39%) in optB88-vdW and 0.16 (18%) in RPBE. On average rev-vdW-DF2 put the 7 from the gas 0.56 eV (77%) too low, the 5 splittings on the surface 0.29 eV (31%) too low and the 3 recombinations 0.28 eV (22%) too high. In rev-vdW-DF2, 29 differences between them of over 0.2 eV (0.87 on average) were 58% off, and 86% had the right sign. So rev-vdW-DF2 missed our pass mark (0.2 eV and 25%, with differences under 50% off and 85% right in sign). RPBE met it. Trends between faces are barely tested. No measured case had a halogen, a precursor or a large ligand, or was on Mo or a silicide.", "In all 26 whole reactions that were checked against tabulated enthalpies (of metal halides, carbonyls and RuO₄), all four methods put the way from the gaseous precursor to the film too far uphill, by a mean 1.6 to 1.9 eV a molecule (47% to 57% of the mean size). Their spread doesn't show this error, and how it's shared among the steps is unknown.", "A random 162 steps were searched again on PET-MAD alone, about three times as hard and from another seed. In rev-vdW-DF2 its top was over 0.1 eV lower (about 14% of a typical barrier) in 24, and that much higher in 11. Only 10 of the lower ones were converged saddles that lead to the products, and those were at most 0.5 eV lower.", "As a test of the program alone, VASP made r²SCAN+rVV10 single points on the same structures for 1099 steps of smaller fragments without spin. Its barriers differed from our DFT code's by a mean 0.004 eV (0.6% of their mean size), and by at most 0.03."], "outcome": "The top is a saddle that was converged on DFT's forces, with a negative curvature along its mode. DFT relaxations from its two sides gave the structures before and after it. Those could stop at 0.05 eV/Å, so either may be a shelf and no true minimum.", "top_above_the_reactants_eV": {"rev-vdW-DF2": 0.56, "r²SCAN+rVV10": 0.52, "optB88-vdW": 0.63, "RPBE": 0.72, "range": "0.20 eV, 33% of their mean size (0.11 eV without RPBE)"}, "reaction_energy_eV": {"rev-vdW-DF2": 0.28, "r²SCAN+rVV10": 0.09, "optB88-vdW": 0.46, "RPBE": 0.41, "range": "0.37 eV, 119% of their mean size (0.37 eV without RPBE)", "signs": "agree"}, "rates": {"about": "By transition-state theory, at kT/h over the highest in free energy of the top and the two sides, with no tunnelling, diffusion or count of equivalent paths. Where two fragments meet, a constant is per site, and is to be multiplied by both coverages. The adsorbate's atoms vibrate harmonically on a rigid slab, with imaginary modes and those under 50 cm⁻¹ raised to that, which understates the entropy of what is loosely bound.", "°C": [200, 300, 400], "forward": {"rev-vdW-DF2_zero_point_change_to_the_top_eV": -0.04, "rev-vdW-DF2_prefactor_over_the_top_at_300_°C_per_s": "1.7e+12", "log10_rate_constant_per_s": {"rev-vdW-DF2": [6.7, 7.6, 8.3], "r²SCAN+rVV10": [7.1, 8.0, 8.7], "optB88-vdW": [6.0, 7.1, 7.9], "RPBE": [4.9, 6.2, 7.1], "range": [2.2, 1.8, 1.6], "range_without_RPBE": [1.1, 0.9, 0.8]}}, "backward": {"rev-vdW-DF2_zero_point_change_to_the_top_eV": -0.01, "rev-vdW-DF2_prefactor_over_the_top_at_300_°C_per_s": "8.4e+12", "log10_rate_constant_per_s": {"rev-vdW-DF2": [10.0, 10.5, 10.9], "r²SCAN+rVV10": [8.5, 9.3, 9.8], "optB88-vdW": [11.2, 11.5, 11.8], "RPBE": [9.7, 10.3, 10.7], "range": [2.7, 2.2, 2.0], "range_without_RPBE": [2.7, 2.2, 2.0]}}}, "in_rev-vdW-DF2": {"apart": {"Al(EtCp)I*": "Al to 2 Al and 2 Ni; I to 1 Al", "AlI*": "Al to 2 Al and 2 Ni", "(EtCp)*": "C to 1 Al; C to 1 Ni (×2); C to 1 Al and 1 Ni (×2)"}, "along_the_path": {"before": {"eV_against_the_top_on_the_structures_mesh": -0.5, "parting_Al1–C16_Å": 2.06, "bonded": "Al to 2 Al and 2 Ni; I to 1 Al"}, "top": {"eV_against_the_top_on_the_structures_mesh": 0.0, "parting_Al1–C16_Å": 3.25, "bonded": "Al to 2 Al and 2 Ni; C to 1 Ni"}, "after": {"eV_against_the_top_on_the_structures_mesh": -0.32, "parting_Al1–C16_Å": 3.84, "bonded": "Al to 2 Al and 2 Ni; C to 1 Ni (×2); C to 1 Al and 1 Ni; C to 1 Al"}}, "at_the_top": {"bonds_to_the_slab_Å": {"Al1–Ni(s)": [2.34, 2.35], "Al1–Al(s)": [2.74, 2.85], "C12–Ni(s)": [2.14]}, "own_bonds_Å": {"C2–C6": 1.53, "C6–C9": 1.5, "C9–C10": 1.42, "C10–C12": 1.47, "C12–C14": 1.44, "C9–C16": 1.42, "C14–C16": 1.4, "Al1–I18": 2.53}, "bader_charge_e": 0.15, "bader_charges_e": {"Al1": 1.32, "C2": 0.03, "C6": 0.04, "C9": -0.09, "C10": -0.24, "C12": -0.18, "C14": -0.08, "C16": -0.09, "I18": -0.7}, "work_function_eV": {"clean": 4.89, "with_it": 4.48}, "d_band_centre_of_the_bonded_atoms_when_clean_eV": -1.53, "largest_move_of_a_slab_atom_Å": 0.17, "wavenumbers_cm-1": "45i 19 37 44 71 86 92 113 127 161 163 168 231 241 325 408 408 565 576 616 704 746 766 779 821 859 894 966 971 1020 1039 1052 1054 1177 1193 1236 1273 1313 1332 1362 1384 1412 1438 1441 1451 2803 2922 2955 2968 2984 3004 3015 3092 3122", "structure_Å": "Al1 0.00 0.00 1.75; C2 1.52 5.38 3.69; H3 2.57 5.40 4.03; H4 1.43 6.12 2.88; H5 0.87 5.71 4.51; C6 1.14 3.97 3.22; H7 1.31 3.23 4.02; H8 1.83 3.67 2.40; C9 -0.28 3.86 2.75; C10 -1.04 4.86 2.09; H11 -0.80 5.93 2.12; C12 -2.43 4.38 1.96; H13 -3.25 5.07 2.20; C14 -2.44 3.05 2.53; H15 -3.33 2.44 2.68; C16 -1.15 2.76 3.01; H17 -0.87 1.88 3.58; I18 0.57 -0.75 4.09; Al(s) 1.67 -1.16 -0.09; Al(s) -1.83 1.28 -0.02; Ni(s) -0.92 -1.08 -0.11; Ni(s) 0.74 1.23 -0.11; Ni(s) -2.62 3.68 -0.05"}}, "run_times": ["a search for a fragment's poses with the learned potential PET-MAD (82 atoms): 733 s on 16 vCPUs (AMD EPYC).", "a search for a step's saddles with the learned potential PET-MAD (82 atoms): 1,370 s on 16 vCPUs (Intel Xeon).", "rev-vdW-DF2 search for a saddle and its ends in our DFT code, with the learned potential PET-MAD choosing the steps, 2 runs (82 atoms): 541 to 1,145 s each on 16 vCPUs (Intel Xeon).", "rev-vdW-DF2 relaxation of a slab in our DFT code (64 atoms): 23 s on 16 vCPUs (AMD EPYC).", "rev-vdW-DF2 single point on a slab in our DFT code, with a search for lower electronic states, 3 runs (64 to 82 atoms): 12 to 308 s each on 16 vCPUs (AMD EPYC).", "r²SCAN+rVV10 single point on a slab in our DFT code, with a search for lower electronic states, 2 runs (64 to 82 atoms): 68 to 277 s each on 16 vCPUs (AMD EPYC, Intel Xeon).", "optB88-vdW single point on a slab in our DFT code, with a search for lower electronic states, 2 runs (64 to 82 atoms): 25 to 106 s each on 16 vCPUs (AMD EPYC, Intel Xeon).", "RPBE single point on a slab in our DFT code, with a search for lower electronic states, 2 runs (64 to 82 atoms): 17 to 249 s each on 16 vCPUs (AMD EPYC, Intel Xeon).", "searches for saddles and their ends with a learned potential, and not DFT (82 atoms): 33 s on one shared H100.", "rev-vdW-DF2 force constants of an adsorbate by finite differences in our DFT code, 3 runs (82 atoms): 332 to 800 s each on 16 vCPUs (AMD EPYC, Intel Xeon)."]}